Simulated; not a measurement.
{"formula": "Pt3Ga5Ge", "space_group": "C2/c", "property": "Bader charges", "method": {"name": "r²SCAN, with Bader's analysis of the density", "program": "our DFT code", "known_error": "In our tests on over 100 crystals, our DFT code's and VASP's mean charges of an element differed by 0.01 e in the median, and by about 0.3 e at most, in perchlorates, where our DFT code's match a calculation with all the electrons."}, "notes": ["A Bader charge is not an oxidation state: in a salt it's usually smaller, and in an alloy it also counts how the atoms share the space.", "Our own script averages the atoms' charges, and gives any maximum of the density on a bond between two like atoms of a non-metal or metalloid to those atoms.", "Electrons between the atoms, as in an electride, count as an atom's unless the density has a maximum there.", "The values leave out spin–orbit coupling."], "structure": {"cell": {"a": 13.308, "b": 5.958, "c": 8.379, "beta": 108.48}, "sites": [["Pt", "4a", 0, 0, 0], ["Pt", "8f", 0.1646, 0.4951, 0.3325], ["Ga", "4e", 0, 0.748, 0.25], ["Ga", "8f", 0.1689, 0.2462, 0.0815], ["Ga", "8f", 0.1679, 0.2497, 0.5871], ["Ge", "4e", 0, 0.2447, 0.25]], "relaxed_in": "r²SCAN", "starting_structure": "a calculated one from the Alexandria database"}, "values": {"mean_charges_e": {"Pt": -1.33, "Ga": 0.7, "Ge": 0.48}, "mean_basin_volumes_Å3": {"Pt": 23.5, "Ga": 14.2, "Ge": 16.2}}, "ground_state": {"method": "r²SCAN", "program": "our DFT code", "energy_above_hull_meV_per_atom": 4, "magnetic_order": "none"}, "run_times": {"this_property": ["Our DFT code, r²SCAN single point with Bader charges (18 atoms, 288 k-points): 22 s on 16 vCPUs (AMD EPYC)."]}}